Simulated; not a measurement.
{"formula": "WB4", "space_group": "P6_3/mmc", "property": "surface energy and work function", "of": {"face": "(1 0 -1 0)", "termination": "WB4, with WB4 at 0.85 Å beneath it as cut"}, "method": {"name": "r²SCAN on a slab", "program": "dft", "known_error": "In our r²SCAN tests, work functions were 0.2 eV too low on average and up to 0.7 (37 faces of 16 crystals), and five elements' mean surface energies within 21% of measurement; compounds' are untested."}, "notes": ["The surface stress is rough: in our test on one face of a metal, it went from 0.8 to 1.9 N/m with the mesh and the thickness.", "The cut breaks 18.6 B–B (1.85 to 1.98 Å), 12.4 W–B (2.28 Å) and 12.4 W–W (2.95 Å) bonds per nm², for the two new faces together.", "The slab is bare and stoichiometric. A learned potential (PET-OMat) chose its cut and starting positions, from which r²SCAN relaxed it. A reconstruction may have been missed, and no other thickness was tried.", "The values leave out spin–orbit coupling."], "caution": "The crystal's structure or ground state is in some doubt; see the notes after the results.", "structure": {"cell": {"a": 2.951, "c": 10.953}, "sites": [["W", "2c", "1/3", "2/3", 0.25], ["B", "4f", "1/3", "2/3", 0.0458], ["B", "4f", "1/3", "2/3", 0.6112]], "relaxed_in": "r²SCAN", "starting_structure": "a calculated one from the Open Quantum Materials Database", "slab": {"atoms": 50, "thickness_A": 12.8, "surface_cell": {"a": 2.95, "b": 10.95, "gamma": 90.0}}}, "values": {"surface_energy_J_per_m2": 2.97, "work_function_eV": 5.37, "tensile_surface_stress_averaged_over_directions_N_per_m": 1.5, "outer_atoms_move_out_from_slab_middle_A": {"W": -0.12, "B": -0.08}}, "ground_state": {"method": "r²SCAN", "program": "dft", "energy_above_hull_meV_per_atom": 8, "magnetic_order": "none"}, "notes_on_the_results": {"notes": ["The remaining notes are on the crystal's structure and ground state.", "Learned potentials relaxed some other structures of this formula and put them higher, and DFT didn't calculate them, so one may still be lower."]}, "run_times": {"this_property": ["The learned potential PET-OMat, first guess at the structure, which DFT may not use (10 atoms): 11 s on 4 vCPUs (Intel Xeon).", "The learned potential PET-OMat, screening and relaxations of candidate slabs, 3 runs (at most 112 atoms): from 26 s (1 face) to 3.3 min (14 faces) on 16 vCPUs, summing to 5.6 min.", "r²SCAN relaxation in a fixed cell, 2 runs (50 atoms, 52 k-points, cell with vacuum): 40 s (6 steps) and 62 s (7 steps) on 16 vCPUs (Intel Xeon).", "r²SCAN relaxation in a fixed cell (10 atoms, 169 k-points, cell with vacuum, 6 steps): 8 s on 4 vCPUs (Intel Xeon Platinum 8488C).", "r²SCAN single point, 2 runs (50 atoms, 95 k-points, cell with vacuum): 3 to 4 s each on one H100 GPU.", "r²SCAN single point, 4 runs (10 atoms): from 6 s (2,166 k-points) to 62 s (2,565 k-points) on 4 vCPUs, summing to 1.8 min.", "Together these used 2.1 vCPU-hours and 8 s of an H100.", "These runs were for 3 cuts of its faces together."]}}